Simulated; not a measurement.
{"material": "4 layers of GaSe, stacked as AbbA BccB CbbC BccB", "series": ["4 layers of GaSe: the stacking changes"], "method": "Plane-wave PAW DFT in VASP, with static nuclei and a dipole correction, for a free-standing stack. It's relaxed in r²SCAN+rVV10 at 480 eV and 12×12 k-points, and again in each of rev-vdW-DF2, optB86b-vdW and LDA, on that method's own lattice. The lattice is the lone layer's. HSE06-D3(BJ) gives single points on the r²SCAN+rVV10 structures, at 350 eV and 6×6 k-points. Levels are generalised Kohn–Sham ones, on the mesh and the lines of symmetry, or for HSE06 on its mesh and at the main method's edges and valleys. Spin–orbit coupling is left out unless it's named, and starts with spin were tried in r²SCAN+rVV10. Each layer's type of structure is assumed, and it may never have been made in that form. The stacking is chosen, and keeps its threefold symmetry. It needn't be the lowest. The FFT grids are set by hand, so that compared runs share them, and VASP warns wherever one is under its accurate size.", "definitions": "A stacking's letters are its planes' sites from the bottom, with capitals for the anions and a space between layers. Two layers are parallel if the sites run the same way from the first plane of each to its second. The binding energy is against the layers alone on the same lattice, per area of one interface, and a spacing is between the facing planes of atoms. The potential's step is the electrostatic potential in the vacuum above less that below, and so is positive where the dipole points up. An electron's vacuum level is that much higher below than above. The polarisation is the dipole per area, which is ε₀ times the step. The moved electrons are those that cross the middle of a gap as the layers are put together.", "known_errors": ["Against measurements, r²SCAN+rVV10's mean absolute error, as a share of their mean, is 16% for the steps of BN's and four dichalcogenides' parallel stacks of 2 to 6 layers (chiefly Wang et al., arXiv:2108.07659, and Cao et al., arXiv:2407.20303; 14 values, mostly too low; 18% in changes between like cases, with 13 of 16 the right way; mark met); 0.3% for hexagonal layers' lattice constants, against their bulk crystals' (11 values, mostly too high; 2.2% in changes between like cases, with 53 of 53 the right way; mark met); 1.6% for the distances between layers' middles, against their bulk crystals' (13 values, mostly too high; 3.4% in changes between like cases, with 67 of 67 the right way; mark met). The marks are our own, and were set beforehand.", "r²SCAN+rVV10's steps are 10% off measured ones in bilayers and 20% in thicker stacks, for BN and dichalcogenides. It puts MoS₂'s above those of WS₂, MoSe₂ and WSe₂, where the one study of all four puts it lowest.", "The LDA has no long-range dispersion. Its binding energies in an early sample of bilayers differ from r²SCAN+rVV10's by 34% (144 cases, mostly below, and 50% at worst).", "Band edges and gaps weren't checked against measurements. These methods' gaps, HSE06's included, are usually under a free layer's quasiparticle gap."], "layers": [{"layer": "GaSe", "structure": "of GaSe's type", "r²SCAN+rVV10": {"own_lattice_constant_A": 3.751, "strain_percent": 0.0, "size_of_its_own_step_V": 0.0}}], "each_layer_against_the_one_below": ["parallel", "antiparallel", "antiparallel"], "lattice_constant_A": {"r²SCAN+rVV10": 3.751, "rev-vdW-DF2": 3.783, "optB86b-vdW": 3.773, "LDA": 3.706}, "binding_energy_meV_per_A2": {"r²SCAN+rVV10": 15.03, "LDA": 8.83}, "spacings_from_the_bottom_A": {"r²SCAN+rVV10": [3.306, 3.324, 3.322], "rev-vdW-DF2": [3.213, 3.251, 3.259], "optB86b-vdW": [3.209, 3.244, 3.251], "LDA": [3.096, 3.142, 3.143]}, "potential's_step_mV": {"r²SCAN+rVV10": -19.1, "rev-vdW-DF2": -24.3, "optB86b-vdW": -23.9, "LDA": -30.5, "HSE06-D3(BJ)": -17.0}, "methods_agree_on_its_sign": "yes", "polarisation_pC_per_m": {"r²SCAN+rVV10": -0.169, "rev-vdW-DF2": -0.215, "optB86b-vdW": -0.212, "LDA": -0.27, "HSE06-D3(BJ)": -0.151}, "rise_of_the_mean_potential_at_the_atoms_from_each_layer_to_the_next_mV": {"r²SCAN+rVV10": [-11.3, 1.5, -7.8], "rev-vdW-DF2": [-13.8, -0.3, -11.4], "rev-vdW-DF2 with spin–orbit coupling": [-13.7, -0.3, -11.5], "optB86b-vdW": [-13.8, -0.1, -10.9], "LDA": [-22.3, 1.1, -10.0], "HSE06": [-7.9, 1.1, -8.5]}, "electrons_moved_up_across_each_gap_1e12_per_cm2": {"r²SCAN+rVV10": [0.59, -0.01, 0.09]}, "gap_eV": {"r²SCAN+rVV10": 1.721, "rev-vdW-DF2": 1.042, "rev-vdW-DF2 with spin–orbit coupling": 1.023, "optB86b-vdW": 1.126, "LDA": 1.212, "HSE06": 2.134}, "valence_and_conduction_edges_against_the_vacuum_above_eV": {"r²SCAN+rVV10": [-5.505, -3.785], "rev-vdW-DF2": [-5.45, -4.408], "rev-vdW-DF2 with spin–orbit coupling": [-5.427, -4.403], "optB86b-vdW": [-5.416, -4.29], "LDA": [-5.355, -4.143], "HSE06": [-5.74, -3.607]}, "their_places": {"r²SCAN+rVV10": ["0.07 of the way from Γ to K, with 14%, 36%, 36% and 14% on the layers from the bottom", "Γ, with 20%, 32%, 30% and 18% on the layers from the bottom"], "rev-vdW-DF2 with spin–orbit coupling": ["0.11 of the way from Γ to K, with 15%, 36%, 34% and 15% on the layers from the bottom", "Γ, with 22%, 29%, 28% and 20% on the layers from the bottom"], "HSE06": ["0.08 of the way from Γ to M, with 14%, 36%, 36% and 14% on the layers from the bottom", "Γ, with 20%, 32%, 30% and 18% on the layers from the bottom"]}, "r²SCAN+rVV10_structure": {"cell_A": [[3.2484, -1.8754, 0.0], [3.2484, 1.8754, 0.0], [0.0, 0.0, 43.0]], "fractional_positions": {"Se": "0.0000 0.0000 0.1631; 0.0000 0.0000 0.2737; 0.3333 0.3333 0.3506; 0.3333 0.3333 0.4613; 0.6667 0.6667 0.5386; 0.6667 0.6667 0.6492; 0.3333 0.3333 0.7265; 0.3333 0.3333 0.8371", "Ga": "0.3333 0.3333 0.1901; 0.3333 0.3333 0.2467; 0.6667 0.6667 0.3776; 0.6667 0.6667 0.4342; 0.3333 0.3333 0.5656; 0.3333 0.3333 0.6222; 0.6667 0.6667 0.7535; 0.6667 0.6667 0.8101"}}, "run_times": ["r²SCAN+rVV10 relaxation in VASP, 2 runs (4 atoms): 342 to 407 s each on 8 vCPUs (AMD EPYC).", "r²SCAN+rVV10 relaxation in VASP, 2 runs (16 atoms): 1,225 to 1,843 s each on 32 vCPUs (AMD EPYC).", "r²SCAN+rVV10 relaxation in VASP (4 atoms): 218 s on 16 vCPUs (AMD EPYC).", "r²SCAN+rVV10 single point and bands in VASP (16 atoms): 520 s on 32 vCPUs (AMD EPYC).", "rev-vdW-DF2 relaxation in VASP, 2 runs (4 atoms): 113 to 240 s each on 8 vCPUs (Intel Xeon).", "rev-vdW-DF2 relaxation in VASP (16 atoms): 1,643 s on 16 vCPUs (AMD EPYC).", "rev-vdW-DF2 single point and bands in VASP (16 atoms): 269 s on 32 vCPUs (AMD EPYC).", "rev-vdW-DF2 single point and bands with spin–orbit coupling in VASP (16 atoms): 1,326 s on 32 vCPUs (AMD EPYC).", "optB86b-vdW relaxation in VASP, 2 runs (4 atoms): 100 to 213 s each on 8 vCPUs (AMD EPYC, Intel Xeon).", "optB86b-vdW relaxation in VASP (16 atoms): 922 s on 16 vCPUs (AMD EPYC).", "optB86b-vdW single point and bands in VASP (16 atoms): 306 s on 32 vCPUs (AMD EPYC).", "LDA relaxation in VASP, 2 runs (4 atoms): 64 to 106 s each on 8 vCPUs (AMD EPYC, Intel Xeon).", "LDA relaxation in VASP (16 atoms): 597 s on 16 vCPUs (AMD EPYC).", "LDA single point and bands in VASP (16 atoms): 304 s on 32 vCPUs (AMD EPYC).", "r²SCAN+rVV10 single points with spin in VASP (16 atoms): 1,744 s on 32 vCPUs (AMD EPYC).", "r²SCAN+rVV10 single points of the layers, together and alone, in VASP (16 atoms): 911 s on 32 vCPUs (AMD EPYC).", "HSE06-D3(BJ) single point in VASP (16 atoms): 1,960 s on 32 vCPUs (AMD EPYC)."]}